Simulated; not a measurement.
{"formula": "Ge2SiAs3", "space_group": "C2/m", "property": "point defect", "of": {"defect": "interstitial H"}, "method": {"name": "r²SCAN+rVV10 supercell at one k-point, searched from several starting structures in PBEsol, corrected for its size, and set against HSE06's band edges", "program": "VASP 6.6.1, with our DFT code for the band edges and the permittivity, and pydefect 0.10.1 for the correction", "known_error": "Hydrogen's levels were 0.07 eV from measured ones on average in eight semiconductors; formation energies were 0.5 eV off for Schottky and Frenkel pairs, nearly all in halides, and a like calculation of neutral oxygen vacancies was 0.8 eV off."}, "notes": ["Charges from +1 to −1 were calculated, in a supercell of 48 atoms whose images lie 9.8 Å apart. There, at one mean-value k-point, away from Γ, VASP relaxed 15 defect structures with PBEsol, and then, with r²SCAN+rVV10, the best at each charge that the defect held. A relaxation stops, often at its first step in the second functional, once it is predicted to gain under 4 meV more in the first or 8 meV in the second, and that gain is counted. One that runs out of steps may have up to 50 meV left. The size correction (after Kumagai and Oba) uses a static permittivity of 10.0 to 13.4 by axis.", "H₂ is taken as no richer than at 1000 K and 1 bar, and all else is at 0 K.", "Only its likeliest places were calculated, so a lower one may have been missed. Only the nearest neighbours are listed, so longer bonds may be left out."], "caution": "The crystal's structure or ground state is in some doubt; see the notes after the results.", "structure": {"cell": {"a": 16.115, "b": 3.741, "c": 9.607, "beta": 104.11}, "sites": [["Ge", "4i", 0.0685, 0, 0.0895], ["Ge", "4i", 0.2598, 0, 0.7049], ["Si", "4i", 0.371, 0, 0.5799], ["As", "4i", 0.0385, 0, 0.3313], ["As", "4i", 0.3406, 0, 0.3256], ["As", "4i", 0.3428, 0, 0.9547]], "relaxed_in": "r²SCAN+rVV10", "starting_structure": "a calculated one, made by putting other elements into a structure from the Materials Project or the Crystallography Open Database and relaxing it with the learned potential PET-OMat"}, "values": {"host_band_gap_eV": 1.1, "stable_charges": [1, -1], "transition_levels": [{"charges": "+1/-1", "above_valence_band_eV": 0.56, "below_conduction_band_eV": 0.54}], "formation_energy_with_fermi_level_at_valence_band_top_eV": {"+1": 1.23, "-1": 2.34}, "formation_energy_with_fermi_level_in_mid_gap_eV": 1.78, "growth_for_these_energies": {"favours_the_defect": "most", "chemical_potentials_from_elements_at_0_K_eV": {"H": -0.71}, "in_equilibrium_with": ["H₂ gas at 1000 K and 1 bar"]}}, "ground_state": {"method": "r²SCAN+rVV10", "program": "our DFT code", "energy_above_hull_meV_per_atom": 4, "magnetic_order": "none"}, "notes_on_the_results": {"notes": ["Aligned by the mean electrostatic potential, HSE06's valence-band top lies 0.11 eV below r²SCAN+rVV10's, and its conduction-band bottom 0.22 eV above r²SCAN+rVV10's, whose gap is 0.77 eV with the supercell's settings. Unless it is said below, a deep level stays put while those edges move, so its depth changes by that edge's shift.", "The level (+1/−1) takes more than one electron at once (negative U), and there the charge 0 lies 0.51 eV higher by a hydrogen-like estimate.", "At a charge of +1, it has 1 As at 1.53 Å. At a charge of −1, it has 1 Si at 1.61 Å.", "The remaining notes are on the crystal's structure and ground state.", "At its size, the gap in r²SCAN+rVV10 is typically 20 to 40% too narrow, by our tests, and can be under half the real one."]}, "run_times": {"this_property": ["Our DFT code, r²SCAN single point, 2 runs (12 atoms): 9 s (36 k-points) and 20 s (144 k-points) on 4 vCPUs (AMD EPYC).", "Our DFT code, r²SCAN single point with band energies (12 atoms, 96 k-points, bands at 140 k-points): 13 s on 16 vCPUs (AMD EPYC).", "Our DFT code, r²SCAN single point with band energies, 2 runs (12 atoms, 96 k-points): 17 s (bands at 14 k-points) and 18 s (bands at 15 k-points) on 4 vCPUs (AMD EPYC).", "Our DFT code, HSE06 single point with band energies (12 atoms, 60 k-points, bands at 6 k-points): 4.5 min on 16 vCPUs (Intel Xeon).", "Our DFT code, r²SCAN single point with band energies (12 atoms, 81 k-points, bands at 4 k-points): 16 s on 4 vCPUs (Intel Xeon).", "Our DFT code, r²SCAN DFPT Γ-point phonons, permittivity and Born charges with their ground state (12 atoms, 96 k-points, 432-point k-mesh for the density and further k-points of its own for the field's response): 5.2 min on 16 vCPUs (Intel Xeon).", "pydefect, finite-size charge corrections, 15 runs: 1 to 3 s each on 4 vCPUs, summing to 33 s.", "Its runs, timed or not, include those on the perfect crystal, and any on an element, but not those behind its hull of competing phases."]}}